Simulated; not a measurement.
{"material": "P4₂/mnm TaO₂(100) on P6₃/mmc Hf(0001)", "family": "joints between two conductors", "design": {"substrate": "Hf", "film": "TaO2", "fit": 1}, "method": "One abrupt interface between two stoichiometric slabs in vacuum, at 0 K, with the film strained to the substrate. Indices are on the axes of each space group's standard setting. Each crystal was relaxed beforehand in r²SCAN+rVV10 in VASP. The learned potential PET-MAD ranked its faces and endings, and with D3 chose the arrangement, and but for magnetic metals and some other magnets set the film's thinning and inner displacements and each slab's far face, which DFT holds as they are. r²SCAN+rVV10 in our DFT code (PAW, 480 eV, dipole correction) relaxed up to 6 Å on each side of the interface, and the same atoms of each slab alone, for up to three pairs of endings. The values are those of the pair with the highest work of separation less the cost of its two cuts, which is the potential's less what the bare slabs gain in DFT.", "check_against_measurements": {"summary": "The works were compared with published values for 30 pairs. The 6 pairs of solid elements, whose values rest on estimated surface energies, were 0.27 J/m² off (root mean square), but the 24 of a metal on a carbide, nitride or boride, mostly measured as liquid drops and then raised by 28% (the median by which the solid metals' calculated surface energies exceed their liquids' measured surface tensions), were 1.3 J/m² too high on average, and their differences hardly beat predicting none (1.15 against 1.26 J/m²). The work functions of 41 faces, nearly all of elements, were 0.31 eV off, and 0.11 eV too low on average. Works between other compounds, and the distance, are unchecked. About a fifth of the library was added after this comparison: most of its magnets, ordered alloys and semimetals, every crystal of over 24 atoms, and those with Pr, Nd or a noble gas.", "properties": {"work of separation": {"bar": "missed, with an error in a change of 1.18 J/m², against a bar of 0.45 and 1.44 for predicting no change", "least_change_taken_as_resolved": "1.45 J/m²"}, "contact potential": {"bar": "missed, with an error in a change of 0.41 eV, against a bar of 0.30 and 0.82 for predicting no change", "least_change_taken_as_resolved": "0.45 eV"}}}, "warnings": ["Nothing tests how far the two crystals would react in time, or whether this interface could be grown. Other faces, endings or oxygen contents can give very different values."], "caution": "Some of these results are doubtful; see the notes after them.", "substrate": {"formula": "Hf", "space_group": "P6_3/mmc", "lattice_lengths_A": [3.183, 3.183, 5.022], "face": "(0001)", "cells_in_the_ending": 1, "outer_planes_before_relaxing": "Hf, Hf at 2.5 Å", "bare_work_function_eV": 4.63}, "film": {"formula": "TaO2", "space_group": "P4_2/mnm", "lattice_lengths_A": [4.948, 4.948, 2.853], "face": "(100)", "cells_in_the_ending": 1, "outer_planes_before_relaxing": "O, Ta at 1.1 Å, O at 2.1 Å, O at 2.5 Å", "on_the_relaxed_bare_face": "each element's outermost atom lies at a depth of 0.0 Å for O and 1.3 Å for Ta", "note": "The lattice lengths are the unstrained crystal's, and the bare levels the strained film's.", "bare_work_function_eV": 4.86}, "fit": "2 cells of TaO₂(100) on 3 of Hf(0001), with [01-1] along [1-100], in 26.3 Å² and 45 atoms; the film is strained by −3.4% and −3.5% in the plane and +4.0% along its normal", "values": {"work_of_separation_J_per_m2": 3.32, "shortest_distance_across_A": 1.97, "contact_potential_eV": 0.24}, "standard_errors": {}, "definitions": {"work_of_separation_J_per_m2": "The energy to part the interface into two relaxed slabs, with the film still strained.", "shortest_distance_across_A": "The shortest distance between an atom of the substrate and one of the film.", "contact_potential_eV": "The film's work function less the substrate's, on the bare faces that join."}, "search": ["the learned potential PET-MAD, with D3's dispersion, relaxed 32 placings, and has a work of separation of 3.06 J/m² for this one", "Hf ends, before relaxing and in one cell of its face, in Hf, Hf at 2.5 Å", "TaO₂ ends, before relaxing and in one cell of its face, in O, Ta at 1.1 Å, O at 2.1 Å, O at 2.5 Å"], "other_endings": [], "bonding": "shortest distance across 1.97 Å (O–Hf, the film's atom first); contacts within 1.17 times their covalent radii and 0.7 Å of both atoms' shortest: O–Hf 11.4 per nm² at 1.97–2.24 Å", "structure": {"cell_A": [[0.0, 5.513, 0.0], [-4.774, -2.756, 0.0], [0.0, 0.0, 38.4]], "symbols": "Hf Hf Hf Hf Hf Hf Hf Hf Hf Hf Hf Hf Hf Hf Hf O Ta O O Ta O O Ta O O Ta O O Ta O O Ta O O Ta O O Ta O O Ta O O Ta O", "substrate_atoms": 15, "positions_from_the_learned_potential_A": [[-1.59, 0.92, 7.22], [-3.18, 1.84, 9.64], [-1.59, 0.92, 12.21], [-3.26, 1.89, 14.77], [-1.53, 0.9, 17.07], [-3.19, -1.84, 7.22], [-0.0, 1.84, 9.64], [-3.18, -1.84, 12.21], [-4.7, -0.89, 14.71], [-3.15, -1.79, 17.4], [-0.0, 3.67, 7.22], [-1.59, 4.59, 9.64], [-4.77, 0.92, 12.21], [-1.6, 4.5, 14.72], [-0.03, 3.66, 17.37], [-3.64, -0.54, 31.18], [-2.68, 0.55, 29.9], [-2.16, 2.39, 29.24], [-2.08, -0.5, 28.44], [-2.65, 3.25, 27.46], [-0.86, 2.9, 26.52], [-3.26, -1.22, 25.92], [-2.65, 0.49, 24.91], [-2.05, 2.21, 23.98], [-2.02, -0.58, 23.38], [-2.64, 3.25, 22.35], [-0.89, 2.88, 21.45], [-3.27, -1.18, 20.8], [-2.63, 0.47, 19.75], [-1.97, 2.43, 18.64], [-1.26, 0.84, 31.18], [-0.29, 1.92, 29.9], [-4.54, 1.01, 29.24], [-4.46, -1.88, 28.44], [-0.26, 4.63, 27.46], [-3.24, 1.52, 26.52], [-0.88, 0.16, 25.92], [-0.26, 1.86, 24.91], [-4.43, 0.81, 23.96], [-4.42, -1.99, 23.37], [-0.27, 4.6, 22.34], [-3.24, 1.57, 21.45], [-0.91, 0.19, 20.85], [-0.3, 1.8, 19.76], [-4.51, 0.98, 19.34]], "relaxed_positions_A": [[-1.59, 0.92, 7.22], [-3.18, 1.84, 9.64], [-1.59, 0.92, 12.21], [-3.26, 1.91, 14.73], [-1.59, 0.95, 17.02], [-3.19, -1.84, 7.22], [-0.0, 1.84, 9.64], [-3.18, -1.84, 12.21], [-4.69, -0.89, 14.69], [-3.15, -1.79, 17.37], [-0.0, 3.67, 7.22], [-1.59, 4.59, 9.64], [-4.77, 0.92, 12.21], [-1.64, 4.49, 14.7], [0.03, 3.74, 17.27], [-3.7, -0.6, 31.13], [-2.73, 0.49, 29.85], [-2.21, 2.33, 29.19], [-2.13, -0.56, 28.39], [-2.71, 3.19, 27.41], [-0.91, 2.84, 26.47], [-3.32, -1.28, 25.88], [-2.71, 0.43, 24.86], [-2.11, 2.15, 23.92], [-2.05, -0.65, 23.35], [-2.72, 3.2, 22.31], [-0.98, 2.88, 21.38], [-3.38, -1.16, 20.88], [-2.72, 0.39, 19.69], [-2.11, 2.36, 18.68], [-1.31, 0.78, 31.13], [-0.35, 1.86, 29.85], [-4.6, 0.95, 29.19], [-4.52, -1.94, 28.39], [-0.32, 4.57, 27.41], [-3.3, 1.46, 26.47], [-0.93, 0.1, 25.88], [-0.32, 1.8, 24.86], [-4.48, 0.73, 23.86], [-4.49, -2.05, 23.34], [-0.33, 4.57, 22.28], [-3.34, 1.57, 21.32], [-1.01, 0.18, 20.83], [-0.34, 1.78, 19.71], [-4.63, 0.95, 19.24]], "largest_force_eV_per_A": 0.065}, "notes_on_the_results": {"warnings": ["Alone, the slab of TaO₂ has rearranged, moving an atom of O by 1.3 Å. Its bare levels are that slab's, and the work is measured against it."]}, "run_times": ["structure search with the learned potential PET-MAD and D3 (45 atoms): 94 s on 16 vCPUs (AMD EPYC).", "r²SCAN+rVV10 relaxation of a slab in our DFT code, 3 runs (15 to 45 atoms): 32 to 209 s each on 16 vCPUs (AMD EPYC).", "r²SCAN+rVV10 single point of a slab in our DFT code, 3 runs (15 to 45 atoms): 35 to 104 s each on 16 vCPUs (AMD EPYC)."]}